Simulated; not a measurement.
{"formula": "TlBiSeCl2", "space_group": "Cmcm", "property": "relaxed structure and formation energy", "method": {"name": "r²SCAN+rVV10", "program": "dft"}, "notes": ["A learned potential took the relaxation's first steps, and DFT finished it. No distortion of lower symmetry was looked for, except any that an order of spins or orbitals brings, so the crystal may be unstable against one.", "The hull is built from a list of measured and predicted phases of these elements, in the same method. Most of those were relaxed by a learned potential and then loosely by DFT, which in a few left the potential's cell as it was.", "Without spin–orbit coupling, which lowers free atoms of Tl, Pb, Bi and Po, the cohesive energy is too high.", "Our list of phases has no other structure of this formula, so none was compared.", "Without spin–orbit coupling, the gap in r²SCAN+rVV10 of a compound of Pb, Bi or Po can be far wider than the real one, as it is in PbTe and Bi₂Te₃.", "With spin–orbit coupling a gap in r²SCAN+rVV10 is usually too narrow, so it needn't be nearer the real one than the gap without."], "structure": {"cell": {"a": 4.126, "b": 17.862, "c": 8.267}, "sites": [["Tl", "4c", 0, 0.2934, 0.25], ["Bi", "4a", 0, 0, 0], ["Se", "4c", 0, 0.489, 0.25], ["Cl", "8f", 0, 0.1507, 0.0153]], "relaxed_in": "r²SCAN+rVV10", "before_relaxation": {"source": "a calculated one from the Alexandria database", "space_group": "Cmcm", "cell": {"a": 4.217, "b": 18.344, "c": 8.329}, "sites": [["Tl", "4c", 0, 0.2949, 0.25], ["Bi", "4a", 0, 0, 0], ["Se", "4c", 0, 0.4881, 0.25], ["Cl", "8f", 0, 0.148, 0.0116]]}}, "values": {"formation_energy_eV_per_atom": -0.914, "energy_above_hull_meV_per_atom": 75, "cohesive_energy_eV_per_atom": 2.96, "band_gap_eV": 0.84, "gap_is_direct": true, "least_direct_gap_eV": 0.84, "density_g_per_cm3": 6.14, "volume_Å3_per_atom": 30.46, "magnetic_order": "none", "formation_energy_with_spin_orbit_eV_per_atom": -0.814, "band_gap_with_spin_orbit_eV": 0.0, "states_at_fermi_level_with_spin_orbit_per_eV_per_atom": null, "dimensions_of_bonding": 3, "is_polar": false, "nearest_neighbours_Å": {"Bi–Cl": 2.69, "Bi–Se": 2.93, "Tl–Cl": 3.17}, "neighbours": {"Tl": "6 Cl (4 at 3.17 and 2 at 3.20 Å) and 1 Se at 3.49 Å", "Bi": "2 Cl at 2.69 Å and 4 Se at 2.93 Å [BiCl₂Se₄ octahedron]", "Se": "4 Bi at 2.93 Å and 1 Tl at 3.49 Å", "Cl": "1 Bi at 2.69 Å and 3 Tl (2 at 3.17 and 1 at 3.20 Å)"}, "lowest_mixture_of_other_formulas": [{"formula": "Tl2BiCl5", "space_group": "Pnma", "share_of_atoms": 0.533, "formation_energy_eV_per_atom": -1.276, "structure_is_from": "Alexandria"}, {"formula": "Bi2Se3", "space_group": "R-3m", "share_of_atoms": 0.333, "formation_energy_eV_per_atom": -0.439, "structure_is_from": "the Materials Project"}, {"formula": "TlCl", "space_group": "Pm-3m", "share_of_atoms": 0.133, "formation_energy_eV_per_atom": -1.214, "structure_is_from": "the Materials Project"}], "energy_above_that_mixture_meV_per_atom": 75}, "notes_on_the_results": {"notes": ["The values with spin–orbit coupling rest on a further run, with no atom moved. All the others leave it out. In our tests on four compounds of Pb, formation energies lay 0.12 eV per atom below measured enthalpies on average without the coupling, and 0.03 below with it. Its states at the Fermi level have no value with spin–orbit coupling, since the mesh of k-points doesn't resolve so few.", "Through its 1 Se and 6 Cl, Tl shares edges with 6 Tl and 4 Bi, and corners with 2 Bi. Through its 4 Se and 2 Cl, Bi shares edges with 4 Tl and 4 Bi, and corners with 2 Tl and 4 Bi (Bi–Se–Bi 172°).", "The formation energy is relative to hcp Tl, rhombohedral Bi, trigonal Se and Cl₂ molecules.", "No moments survive from a start with parallel spins.", "The band gap is direct, at the zone-boundary point k = (0, 1, 0). Here k is in the reciprocal axes of the conventional cell.", "With spin–orbit coupling any gap is at most 0.04 eV."], "on_the_method": {"known_error": "On compounds with a large volume per atom in our tests, it missed measured formation enthalpies by 0.06 eV per atom and volumes by 1.7% on average. Its competing phases and elements may have used any of our builds. Put on one zero, their energies agreed within 0.13 meV per atom in nine of ten, but about one magnetic run in fifty ended in another state."}}, "run_times": {"relaxation_and_ground_state": ["The learned potential PET-MAD, first guess at the structure, which DFT may not use (10 atoms): 12 s on 4 vCPUs (Intel Xeon).", "r²SCAN+rVV10 single point, 2 runs (10 atoms, 40 k-points): 12 s and 24 s (spin-polarised) on 4 vCPUs (Intel Xeon).", "r²SCAN+rVV10 relaxation, 2 runs (10 atoms): 12 s (160 k-points, 4 steps) and 15 s (80 k-points, 7 steps) on 16 vCPUs (Intel Xeon).", "r²SCAN+rVV10 single point with band energies, 2 runs (10 atoms, 80 k-points): 7 s (bands at 34 k-points) and 8 s (bands at 100 k-points) on 16 vCPUs (Intel Xeon).", "r²SCAN+rVV10 single point with band energies (10 atoms, 80 k-points, bands at 30 k-points): 23 s on 4 vCPUs (Intel Xeon).", "r²SCAN+rVV10+SOC single point with band energies (10 atoms, 40 k-points, bands at 9 k-points): 10 s on 16 vCPUs (Intel Xeon).", "r²SCAN+rVV10+SOC single point with density of states (10 atoms, 80 k-points, 640-point k-mesh for the density of states): 3.1 min on 16 vCPUs (Intel Xeon).", "Together these used 69 vCPU-minutes."]}}